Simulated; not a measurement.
{"subject": "Diffusion of one C adatom on Rh(100)", "series": ["Adatoms on Rh(100), in which the adatom changes", "C adatoms on metals' fcc (100) faces, in which the substrate's metal changes"], "substrate": "The cell has Rh₈₀ and one adatom, in 10.71 × 10.71 Å at 90°, and is 23.1 Å high. It was cut from the fcc crystal (a = 3.788 Å in r²SCAN+rVV10), with close-packed rows along x, and its lowest 32 atoms are held. The clean slab was relaxed in each semilocal method, also from one random shake, which found nothing lower by over 0.02 eV. No other reconstruction was tried, whatever the real face does.", "method": {"r²SCAN+rVV10": "Plane-wave PAW in the DFT code, with a cutoff of 450 eV (the middle of a smooth one), 3 × 3 k-points centred on Γ, Gaussian smearing of 0.15 eV extrapolated to zero, and a dipole correction. Sites and saddles were run without spin, unless a test of each found a lower magnetic state. Each site and saddle is converged to 0.03 eV/Å on DFT's own forces, and each saddle's DFT curvature along its path is negative or nearly zero, unless a doubt says otherwise. Forces had an SCF tolerance of 1e-6 eV an atom, which is looser than the default. Each energy had the default, and the program's search for lower electronic states.", "PBEsol": "Converged in the same way at its own lattice constant (-0.2%), with a cutoff of 420 eV. Its points began at r²SCAN+rVV10's, and it had no search of its own for other sites or paths.", "RPBE": "Converged in the same way at its own lattice constant (+1.7%), with a cutoff of 420 eV. Its points began at r²SCAN+rVV10's, and it had no search of its own for other sites or paths.", "search": "The learned potential PET-MAD-S v1.6.0, corrected to this case's 10 r²SCAN+rVV10 points, proposed the structures. From 5 unlike places it found 1 site and traced 3 paths between sites. Exchange with the surface's atoms isn't covered. Every energy here is DFT's, but which sites a saddle joins, and the stability of each point in other directions, rest on that corrected potential.", "left_out": "The energies have no zero-point or thermal part, and no spin–orbit coupling. The cell is neutral, and the surface has no defects but those named."}, "known_errors": ["Against 87 measured barriers on flat faces, mostly of metals, r²SCAN+rVV10's median error is 26% (0.08 eV), more often too high than too low, which misses our mark of 20%. Between cases that share an adatom or a substrate and differ by over 0.1 eV, it has the right order in 169 of 186 pairs, with a mean error of 47% of the mean difference. The measurements have errors too, and those of different laboratories sometimes differ severalfold. On the 67 that all three have, the median errors are 25% in r²SCAN+rVV10, 26% in PBEsol and 19% in RPBE.", "Against 26 measured adsorption energies of metal atoms, nearly all on metals, r²SCAN+rVV10's median error is 26% (0.53 eV; always guessing the measured median gives 15%), and it binds too strongly in 21. That misses our mark of 10%.", "A harder search from other starts, begun on another potential, was made for 24 random cases of this sort. It changed none of 31 barriers by over 0.03 eV, and 2 more had a value in only one of the searches. Rearranged structures are only met by chance, and it met one over 0.1 eV below the usual search's lowest in 1 of those cases. In one its lowest site was 1.6 eV (20%) higher.", "In 15 random cases on flat metals, two more layers with a finer k-mesh and more vacuum changed barriers by a mean of 0.01 eV (2% of their mean size) and at most 0.03 eV, and adsorption energies by a mean of 0.04 eV (1% or less of their mean size) and at most 0.14 eV. In 1 case the larger cell gave no barrier. In one more the two cells' lowest sites were unlike structures, 2.8 eV apart.", "In 11 random cases on flat metals, a wider cell changed barriers by a mean of 0.01 eV (3% of their mean size) and at most 0.07 eV, and adsorption energies by a mean of 0.04 eV (1% of their mean size) and at most 0.11 eV. In one more the two cells' lowest sites were unlike structures, 1.1 eV apart."], "meanings": "An adsorption energy is from the clean slab and the free atom, and is negative where the atom binds. A barrier for hopping is the highest saddle on the lowest route that was found from the adatom's lowest site to a copy of it, less that site's energy. A structure counts as rearranged, and not as a site, if an atom of the slab has left its place, or if the adatom lies over 2 Å below where it would touch the slab from above (by covalent radii).", "doubts": ["Some of these results are doubtful; see the notes after them."], "energies_eV": {"barrier for hopping, in the easiest direction": {"r²SCAN+rVV10": 1.432, "PBEsol": 1.605, "RPBE": 1.332}, "adsorption energy": {"r²SCAN+rVV10": -8.187, "PBEsol": -8.84, "RPBE": -7.715}}, "agreement_between_methods": ["The barrier for hopping spans 0.273 eV among these 3 methods, or 19% of their mean size.", "The adsorption energy spans 1.125 eV among these 3 methods, or 14% of their mean size.", "They agree on the sign of each energy that more than one of them gives."], "rates_per_second": {"about": "At 25, 100, 250 and 400 °C, for crossing one copy of that saddle from the site that its barrier counts from, by transition-state theory with no tunnelling or recrossing. Every method takes r²SCAN+rVV10's prefactors, which treat the adatom alone, on a held slab, as a quantum harmonic oscillator. The prefactors haven't been checked against measurements, and an error of 0.1 eV in a barrier changes a rate 49-fold at 25 °C and 5.6-fold at 400 °C.", "hopping, in the easiest direction": {"prefactor": "5.6e12, 5.9e12, 6.1e12, 6.2e12 (from vibrations of 9.0, 16.1 and 16.1 THz at the site, and 18.5 and 19.8 THz across the saddle)", "r²SCAN+rVV10": "3.5e-12, 2.7e-7, 9.8e-2, 1.2e2", "PBEsol": "4.2e-15, 1.2e-9, 2.1e-3, 6.0e0", "RPBE": "1.7e-10, 6.0e-6, 9.0e-1, 6.6e2", "fastest_over_slowest": "4.1e4, 4.9e3, 4.3e2, 1.1e2"}}, "routes_in_r²SCAN+rVV10": {"barrier for hopping, in the easiest direction": "Routes of this height span the whole plane. On the corrected potential one of them has 1 move, of 2.7 Å, and advances by (0.0, 2.7) Å."}, "sites_and_saddles_in_r²SCAN+rVV10": {"lowest site": {"place": "a fourfold hollow", "nearest_neighbours_A": "4 Rh at 1.98, 1 Rh at 2.13", "height_over_the_clean_slab's_outermost_atom_A": 0.29, "most_displaced_atom_of_the_slab": "Rh, by 0.13 Å", "adatom's_Bader_charge_e": -0.58, "adatom's_Hirshfeld_moment_muB": 0.0, "change_in_the_work_function_eV": 0.05, "atoms_around_the_adatom_A": "C 0.00 0.00 0.00; Rh 1.39 1.39 -0.19; Rh -1.39 1.39 -0.20; Rh 1.39 -1.39 -0.19; Rh -1.39 -1.39 -0.20; Rh 0.00 0.00 -2.13; Rh 2.70 0.00 -2.11; Rh 0.00 2.70 -2.11; Rh 0.00 -2.70 -2.11; Rh -2.70 0.00 -2.11"}, "saddle of the hop": {"energy_over_the_lowest_site_eV": 1.432, "place": "a bridge", "nearest_neighbours_A": "2 Rh at 1.79", "height_over_the_clean_slab's_outermost_atom_A": 1.19, "most_displaced_atom_of_the_slab": "Rh, by 0.19 Å", "adatom's_Bader_charge_e": -0.31, "adatom's_Hirshfeld_moment_muB": 0.0, "change_in_the_work_function_eV": 0.11, "adatom's_rough_share_of_the_motion_along_the_path": 0.99, "atoms_around_the_adatom_A": "C 0.00 0.00 0.00; Rh -1.45 -0.01 -1.04; Rh 1.45 -0.01 -1.04; Rh 1.35 2.71 -1.19; Rh -1.35 2.71 -1.19; Rh 1.35 -2.72 -1.19; Rh -1.35 -2.72 -1.19; Rh 0.00 1.34 -2.98; Rh 0.00 -1.35 -2.98"}}, "clean_surface": {"work_function_eV": {"r²SCAN+rVV10": 5.21, "PBEsol": 5.24, "RPBE": 4.9}, "top_layer's_d_band_centre_from_the_Fermi_level_eV": {"r²SCAN+rVV10": {"Rh": -1.83}}}, "free_atom": {"moment_muB": {"r²SCAN+rVV10": 2.0, "PBEsol": 2.0, "RPBE": 2.0}}, "notes_on_the_results": {"doubts": ["For the lowest site, saddle of the hop and clean slab, the program warned in r²SCAN+rVV10 that it couldn't rule out a lower magnetic state."]}, "run_times": ["r²SCAN+rVV10 relaxation of a bulk metal in the DFT code (1 atoms): 9 s on 8 vCPUs (AMD EPYC).", "r²SCAN+rVV10 relaxation of a clean slab (80 atoms): 1,579 s on 16 vCPUs (AMD EPYC).", "search for sites and paths on the learned potential PET-MAD-S v1.6.0 (81 atoms): 127 s on 8 vCPUs (AMD EPYC).", "r²SCAN+rVV10 single points that steer the search in the DFT code, 3 runs (81 atoms): 89 to 171 s each on 16 vCPUs (AMD EPYC, AMD EPYC 9755).", "search for sites and paths on the learned potential PET-MAD-S v1.6.0, corrected to the DFT points so far, 3 runs (81 atoms): 226 to 950 s each on 8 vCPUs (AMD EPYC, Intel Xeon).", "r²SCAN+rVV10 points that settle a minimum, and its search for lower states, in the DFT code (81 atoms): 4,667 s on 16 vCPUs (Intel Xeon).", "r²SCAN+rVV10 points that settle a saddle, and its search for lower states, in the DFT code (81 atoms): 3,076 s on 16 vCPUs (AMD EPYC).", "r²SCAN+rVV10 single point of a clean slab, with the search for lower states, in the DFT code (80 atoms): 1,683 s on 16 vCPUs (AMD EPYC).", "r²SCAN+rVV10 states of a free atom in the DFT code (1 atoms): 32 s on 8 vCPUs (AMD EPYC).", "r²SCAN+rVV10 single points for the adatom's vibrations in the DFT code, 2 runs (81 atoms): 216 to 235 s each on 16 vCPUs (AMD EPYC).", "PBEsol relaxation of a bulk metal in the DFT code (1 atoms): 8 s on 8 vCPUs (AMD EPYC).", "PBEsol relaxation of a clean slab, 2 runs (80 atoms): 23 to 301 s each on 16 vCPUs (AMD EPYC).", "PBEsol single point of a clean slab, with the search for lower states, in the DFT code (80 atoms): 259 s on 16 vCPUs (AMD EPYC).", "PBEsol states of a free atom in the DFT code (1 atoms): 39 s on 8 vCPUs (AMD EPYC).", "PBEsol points that settle a minimum, and its search for lower states, in the DFT code (81 atoms): 294 s on 16 vCPUs (AMD EPYC).", "PBEsol points that settle a saddle, and its search for lower states, in the DFT code (81 atoms): 310 s on 16 vCPUs (AMD EPYC).", "RPBE relaxation of a bulk metal in the DFT code (1 atoms): 8 s on 8 vCPUs (AMD EPYC).", "RPBE relaxation of a clean slab, 2 runs (80 atoms): 21 to 274 s each on 16 vCPUs (AMD EPYC).", "RPBE single point of a clean slab, with the search for lower states, in the DFT code (80 atoms): 300 s on 16 vCPUs (AMD EPYC).", "RPBE states of a free atom in the DFT code (1 atoms): 84 s on 8 vCPUs (AMD EPYC 9755).", "RPBE points that settle a minimum, and its search for lower states, in the DFT code (81 atoms): 560 s on 16 vCPUs (AMD EPYC).", "RPBE points that settle a saddle, and its search for lower states, in the DFT code (81 atoms): 712 s on 16 vCPUs (Intel Xeon)."]}